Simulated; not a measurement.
{"formula": "Li2HgSiO4", "space_group": "I-42m", "property": "band gap", "method": {"name": "HSE06, without phonons or spin–orbit coupling, but for the values that name the coupling", "program": "dft", "known_error": "In our tests on 150 semiconductors to which it gave 1 to 4 eV, HSE06 missed the measured gap by 0.3 eV on average, and was up to about 1 eV too narrow in ionic ones."}, "notes": ["HSE06's band edges were sought on its k-mesh, at points where the ground state's bands lie at or near their edges, and where its own levels pointed to a narrower gap. So a place that symmetry doesn't fix is usually taken from those bands, and is only rough.", "The change that spin–orbit coupling makes to the gap is from HSE06 made self-consistent with it.", "Coordinates of k are in the reciprocal axes of the conventional cell."], "values": {"band_gap_eV": 2.73, "gap_type": "indirect", "valence_top_at": "near k = (0.6, 0, 0)", "conduction_bottom_at": "Γ", "least_direct_gap_eV": 3.77, "least_direct_gap_at": "Γ", "band_gap_with_spin_orbit_eV": 2.69, "least_direct_gap_with_spin_orbit_eV": 3.74}, "structure": {"cell": {"a": 4.704, "c": 8.008}, "sites": [["Li", "4d", 0, 0.5, 0.25], ["Hg", "2a", 0, 0, 0], ["Si", "2b", 0, 0, 0.5], ["O", "8i", 0.1961, 0.1961, 0.3758]], "relaxed_in": "r²SCAN", "starting_structure": "a calculated one, made by putting other elements into a structure from the Materials Project or the Crystallography Open Database and relaxing it with the learned potential PET-OMat"}, "ground_state": {"method": "r²SCAN", "program": "dft", "energy_above_hull_meV_per_atom": 22, "band_gap_eV": 1.7, "band_gap_with_spin_orbit_eV": 1.65, "magnetic_order": "none"}, "run_times": {"this_property": ["HSE06 single point with band energies, 2 runs (8 atoms): 8 s (75 k-points, bands at 1 k-point) and 9 s (5×5×5 k-mesh, bands at 2 k-points) on 16 vCPUs.", "HSE06+SOC single point with band energies (8 atoms, 75 k-points, bands at 1 k-point): 29 s on 16 vCPUs (Intel Xeon 6975P-C).", "Together these used 12 vCPU-minutes."]}}